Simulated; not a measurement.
{"formula": "Sc8C3S4F", "space_group": "R-3m", "property": "electric field gradients and quadrupole couplings", "method": {"name": "r²SCAN", "program": "dft", "known_error": "In our tests on 74 crystals, 83 quadrupole couplings of various elements lay typically 10% from the measured ones, and within 25% four times in five, though small ones can be far off."}, "notes": ["The gradients are for atoms at rest. Vzz is the tensor's principal value of largest size. A coupling is the size of eQVzz/h, for the isotope's tabulated quadrupole moment Q (Stone, IAEA, INDC(NDS)-0833, 2021). A site's number counts its element's sites in the structure's order."], "values": {"sites": {"Sc1": {"Vzz_1e21_V_per_m2": 0.28, "asymmetry": 0.0, "Vzz_axis": "along c", "isotope": "45Sc", "quadrupole_coupling_size_MHz": 1.51, "highest_NQR_line_MHz": 0.324}, "Sc2": {"Vzz_1e21_V_per_m2": 5.57, "asymmetry": 0.15, "Vzz_axis": "along its bonds to F and S", "isotope": "45Sc", "quadrupole_coupling_size_MHz": 29.6, "highest_NQR_line_MHz": 6.34}, "C": {"Vzz_1e21_V_per_m2": -0.29, "asymmetry": 0.67}, "S1": {"Vzz_1e21_V_per_m2": 1.65, "asymmetry": 0.0, "isotope": "33S", "quadrupole_coupling_size_MHz": 2.77, "highest_NQR_line_MHz": 1.39}, "S2": {"Vzz_1e21_V_per_m2": 2.57, "asymmetry": 0.58, "isotope": "33S", "quadrupole_coupling_size_MHz": 4.3, "highest_NQR_line_MHz": 2.27}, "F": {"Vzz_1e21_V_per_m2": -0.91, "asymmetry": 0.0}}}, "structure": {"cell": {"a": 6.938, "c": 17.52}, "sites": [["Sc", "6c", 0, 0, 0.2364], ["Sc", "18h", 0.156, 0.844, 0.0951], ["C", "9d", 0.5, 0, 0.5], ["S", "3a", 0, 0, 0], ["S", "9e", 0.5, 0, 0], ["F", "3b", 0, 0, 0.5]], "relaxed_in": "r²SCAN", "starting_structure": "a calculated one from the Alexandria database"}, "ground_state": {"method": "r²SCAN", "program": "dft", "energy_above_hull_meV_per_atom": 45, "magnetic_order": "none"}, "notes_on_the_results": {"notes": ["At C, S1, S2 and F, a coarser mesh of k-points may change the gradient by up to a quarter, or by 0.04 × 10²¹ V/m² where it is small."]}, "run_times": {"this_property": ["r²SCAN single point with electric field gradients (16 atoms, 9×9×9 k-mesh): 12 s on 16 vCPUs (AMD EPYC).", "r²SCAN single point with electric field gradients (16 atoms, 7×7×7 k-mesh): 23 s on 4 vCPUs (AMD EPYC).", "Together these used 4.7 vCPU-minutes."]}}